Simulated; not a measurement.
{"formula": "Ba2Mo15Se19", "space_group": "R-3c", "property": "electric field gradients and quadrupole couplings", "method": {"name": "r²SCAN", "program": "dft", "known_error": "In our tests on 74 crystals, 83 quadrupole couplings of various elements lay typically 10% from the measured ones, and within 25% four times in five, though small ones can be far off."}, "notes": ["The gradients are for atoms at rest. Vzz is the tensor's principal value of largest size. A coupling is the size of eQVzz/h, for the isotope's tabulated quadrupole moment Q (Stone, IAEA, INDC(NDS)-0833, 2021). A site's number counts its element's sites in the structure's order."], "caution": "Some of these results are doubtful; see the notes after them.", "structure": {"cell": {"a": 9.937, "c": 57.814}, "sites": [["Ba", "12c", 0, 0, 0.1162], ["Mo", "18e", 0.1554, 0, 0.25], ["Mo", "36f", 0.0091, 0.1553, 0.7112], ["Mo", "36f", 0.0163, 0.1615, 0.9809], ["Se", "12c", 0, 0, 0.0544], ["Se", "12c", 0, 0, 0.1757], ["Se", "18e", 0.6964, 0, 0.25], ["Se", "36f", 0.0145, 0.3821, 0.684], ["Se", "36f", 0.0164, 0.3745, 0.9529]], "relaxed_in": "r²SCAN", "starting_structure": "a calculated one from the Materials Project"}, "values": {"sites": {"Ba": {"Vzz_1e21_V_per_m2": 1.51, "asymmetry": 0.0, "Vzz_axis": "along c (towards a neighbouring Se)", "isotope": "137Ba", "quadrupole_coupling_size_MHz": 8.64, "highest_NQR_line_MHz": 4.32}, "Mo1": {"Vzz_1e21_V_per_m2": -9.27, "asymmetry": 0.43, "isotope": "95Mo", "quadrupole_coupling_size_MHz": 4.93, "highest_NQR_line_MHz": 1.43}, "Mo2": {"Vzz_1e21_V_per_m2": -2.84, "asymmetry": 0.37, "isotope": "95Mo", "quadrupole_coupling_size_MHz": 1.51, "highest_NQR_line_MHz": 0.442}, "Mo3": {"Vzz_1e21_V_per_m2": -4.61, "asymmetry": 0.91, "isotope": "95Mo", "quadrupole_coupling_size_MHz": 2.45, "highest_NQR_line_MHz": 0.658}, "Se1": {"Vzz_1e21_V_per_m2": 0.67, "asymmetry": 0.0}, "Se2": {"Vzz_1e21_V_per_m2": 3.14, "asymmetry": 0.0}, "Se3": {"Vzz_1e21_V_per_m2": -3.94, "asymmetry": 0.07}, "Se4": {"Vzz_1e21_V_per_m2": -6.18, "asymmetry": 0.95}, "Se5": {"Vzz_1e21_V_per_m2": 9.28, "asymmetry": 0.92}}}, "ground_state": {"method": "r²SCAN", "program": "dft", "energy_above_hull_meV_per_atom": 0, "magnetic_order": "none"}, "notes_on_the_results": {"notes": ["At Mo1, Mo2, Mo3, Se1, Se2, Se3, Se4 and Se5, a coarser mesh of k-points may change the gradient by up to a quarter, or by 0.04 × 10²¹ V/m² where it is small.", "Where the asymmetry is near 1, Vzz's sign and axis say little.", "The remaining notes are on the crystal's structure and ground state.", "The ground state's Fermi level lies about 0.1 eV below a gap of about 0.8 eV, with 8 holes between them for every 72 atoms."]}, "run_times": {"this_property": ["r²SCAN single point with electric field gradients, 2 runs (72 atoms): 49 s (49 k-points) and 74 s (81 k-points) on 16 vCPUs (AMD EPYC)."]}}